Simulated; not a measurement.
{"pair": "C–Ru", "atomic_numbers": [6, 44], "series": ["Short-range repulsion between C and another atom", "Short-range repulsion between Ru and another atom"], "about": "The energy of two neutral atoms as they're pushed together, over that of the separate atoms in the same method. It sets how an ion scatters and slows in plasma etching, sputtering and implantation. Each value is that of the lowest electronic state found with the nuclei at rest. A real collision can be too fast to stay in that state, and can eject electrons, and in a solid the neighbours change the last few eV.", "method": "All-electron calculations in PySCF, spin-unrestricted, with scalar relativity (spin-free X2C), Gaussian nuclei, density fitting and no spin–orbit coupling. The basis is Dyall's uncontracted all-electron triple-zeta one, to which we added even-tempered diffuse functions, and d and f functions in its gaps. It has no counterpoise correction. Of the functionals, r²SCAN is the main one, and only ωB97M-V has a term for dispersion.", "search": "At each distance r²SCAN searched the spins and the numbers of filled σ, π, δ and φ orbitals, in the like double-zeta basis, with real orbitals and the symmetry C2v. It moved one electron at a time, tried the neighbouring distances' configurations and orbitals, and tried opposite spins on the two atoms. The other methods ranked up to twelve of its configurations within 2 eV of its lowest, in that basis. Its own lowest few and each of theirs were then run in the triple-zeta basis, where each method gives its lowest. They all start from r²SCAN's orbitals, so they can miss a state that it puts higher or lacks, as where Hartree–Fock would part the two spins further, or slide into another of the same symmetry. No solution's stability was tested, so one may be a saddle point, and too high. For each free atom, up to eight within 2 eV were run in every method. A d-block atom was also run from every high-spin filling of its s and d orbitals, and of their hybrids. Under about 100 eV, Hartree–Fock then made a like search of its own for the pair, and gives the lower of its two results. MP2 and CCSD(T) weren't run on that search's states.", "correlated_methods": "CCSD(T) is unrestricted MP2 in the triple-zeta basis, plus the difference between CCSD(T) and MP2 in the double-zeta one, without its highest empty orbitals. For the pair it's the lowest over the configurations that are lowest in r²SCAN, ωB97M-V or MP2. A run with an amplitude over 0.6 has broken down, and isn't counted, for the pair or for an atom. CCSD(T) also needs the same Hartree–Fock determinant in both bases. So under 100 eV it isn't given where a jump in the difference between their MP2 correlation energies suggests otherwise, as at about 0.2% of points. MP2 and CCSD(T) correlate the outer 32 of the 50 electrons, and are given only at distances where a gap still lies between those and the rest. In MP2 tests of four heavy pairs that freeze shallow shells, that raised the repulsion by up to 4% at 20 to 110 eV, and by up to 16% at a few eV.", "formulas": "ZBL, Kr–C and Molière aren't calculations of this pair. They're the general screened Coulomb formulas that simulators of sputtering and implantation use, with the last two on Firsov's screening length, as in SDTrimSP's manual (Mutzke et al., report IPP 2019-02).", "numerical_checks": "A sample of 89 pairs was searched again, about twice as widely. Atoms with open d shells are the hardest to search, and there is one such atom in 39 of those pairs, and two in 14. Of the sample's 1845 distances, the second search was over 0.05 eV lower at 5 (at worst by 0.08 eV, for Mg–La at 2.2 Å, or 4% of its energy of 2.11 eV), and the first at 4 (at worst by 0.12 eV, for Br–Zr at 2 Å, or 7.1% of its energy of -1.67 eV). At 24 test geometries of 12 pairs, a much finer grid, exact integrals on the same density, and dropping fewer nearly dependent functions each moved r²SCAN's repulsion by at most 0.004 eV, and at most 0.7%.", "lab_check": "This sort of pair hasn't been checked against measurements, which we have only for pairs of noble gases. Pairs of noble gases missed our check against 26 curves of 14 pairs, which were fitted to the scattering of fast beams between 1954 and 1974, and mostly come from one review (Leonas, Sov. Phys. Usp. 15, 266 (1973)). At the middles of those curves, from 0.4 to 78 eV, r²SCAN's closest approach is off by a mean 5.4% (the mark was 5%, the signed mean is +3.7% and the worst 13%), CCSD(T)'s by 5.4% and the ZBL formula's by 9.7%. In its changes between pairs, of a mean 0.61 Å, r²SCAN is off by 21% (the mark was a third), with the right sign in 219 of the 222 over 0.1 Å.", "doubts": ["Some of these results are doubtful; see the notes after them."], "free_atoms_in_r²SCAN": {"C": {"spin": 2, "highest_filled_level_eV": -6.57}, "Ru": {"spin": 4, "highest_filled_level_eV": -4.29}}, "energies_eV": [{"distance_Å": 0.15, "r²SCAN": 8712.1, "LDA": 8704.1, "PBE0": 8710.4, "ωB97M-V": 8711.9, "Hartree–Fock": 8715.4, "MP2": 8711.0, "CCSD(T)": 8712.1, "ZBL": 8922.2, "Kr–C": 8814.7, "Molière": 8457.0}, {"distance_Å": 0.2, "r²SCAN": 5136.0, "LDA": 5127.0, "PBE0": 5135.1, "ωB97M-V": 5136.5, "Hartree–Fock": 5143.5, "MP2": 5136.7, "CCSD(T)": 5138.0, "ZBL": 5144.5, "Kr–C": 5103.7, "Molière": 4933.6}, {"distance_Å": 0.25, "r²SCAN": 3266.0, "LDA": 3257.9, "PBE0": 3265.6, "ωB97M-V": 3266.8, "Hartree–Fock": 3275.3, "MP2": 3267.1, "CCSD(T)": 3268.8, "ZBL": 3220.6, "Kr–C": 3222.8, "Molière": 3166.1}, {"distance_Å": 0.3, "r²SCAN": 2144.6, "LDA": 2137.8, "PBE0": 2144.1, "ωB97M-V": 2144.8, "Hartree–Fock": 2151.3, "MP2": 2144.1, "CCSD(T)": 2145.5, "ZBL": 2130.6, "Kr–C": 2152.6, "Molière": 2167.6}, {"distance_Å": 0.35, "r²SCAN": 1454.7, "LDA": 1448.9, "PBE0": 1454.4, "ωB97M-V": 1454.9, "Hartree–Fock": 1460.2, "MP2": 1453.7, "CCSD(T)": 1454.9, "ZBL": 1468.1, "Kr–C": 1495.7, "Molière": 1553.6}, {"distance_Å": 0.4, "r²SCAN": 1019.8, "LDA": 1014.4, "PBE0": 1019.5, "ωB97M-V": 1020.0, "Hartree–Fock": 1024.6, "MP2": 1018.7, "CCSD(T)": 1019.8, "ZBL": 1044.3, "Kr–C": 1070.6, "Molière": 1151.2}, {"distance_Å": 0.45, "r²SCAN": 737.0, "LDA": 731.9, "PBE0": 736.7, "ωB97M-V": 737.2, "Hartree–Fock": 741.4, "MP2": 735.9, "CCSD(T)": 737.0, "ZBL": 762.2, "Kr–C": 784.6, "Molière": 874.2}, {"distance_Å": 0.5, "r²SCAN": 545.8, "LDA": 541.0, "PBE0": 545.5, "ωB97M-V": 545.9, "Hartree–Fock": 550.0, "MP2": 544.9, "CCSD(T)": 545.8, "ZBL": 568.2, "Kr–C": 586.3, "Molière": 676.2}, {"distance_Å": 0.6, "r²SCAN": 310.5, "LDA": 306.1, "PBE0": 310.1, "ωB97M-V": 310.5, "Hartree–Fock": 314.5, "MP2": 309.8, "CCSD(T)": 310.6, "ZBL": 332.1, "Kr–C": 343.1, "Molière": 420.7}, {"distance_Å": 0.7, "r²SCAN": 176.2, "LDA": 172.5, "PBE0": 175.8, "ωB97M-V": 176.2, "Hartree–Fock": 179.7, "MP2": 175.6, "CCSD(T)": 176.6, "ZBL": 204.4, "Kr–C": 210.9, "Molière": 271.3}, {"distance_Å": 0.8, "r²SCAN": 96.52, "LDA": 93.31, "PBE0": 96.24, "ωB97M-V": 96.19, "Hartree–Fock": 100.6, "MP2": 95.57, "CCSD(T)": 96.78, "ZBL": 130.7, "Kr–C": 134.7, "Molière": 179.2}, {"distance_Å": 0.9, "r²SCAN": 50.91, "LDA": 48.06, "PBE0": 50.64, "ωB97M-V": 50.44, "Hartree–Fock": 54.82, "MP2": 49.9, "CCSD(T)": 51.11, "ZBL": 86.1, "Kr–C": 88.63, "Molière": 120.4}, {"distance_Å": 1.0, "r²SCAN": 25.28, "LDA": 22.63, "PBE0": 25.03, "ωB97M-V": 24.73, "Hartree–Fock": 29.22, "MP2": 24.2, "CCSD(T)": 25.43, "ZBL": 58.07, "Kr–C": 59.69, "Molière": 81.95}, {"distance_Å": 1.1, "r²SCAN": 10.75, "LDA": 8.199, "PBE0": 10.53, "ωB97M-V": 10.17, "Hartree–Fock": 14.85, "MP2": 9.557, "CCSD(T)": 10.85, "ZBL": 39.95, "Kr–C": 40.95, "Molière": 56.37}, {"distance_Å": 1.2, "r²SCAN": 2.466, "LDA": -0.043, "PBE0": 2.296, "ωB97M-V": 1.903, "Hartree–Fock": 6.695, "MP2": 1.112, "CCSD(T)": 2.516, "ZBL": 27.95, "Kr–C": 28.5, "Molière": 39.1}, {"distance_Å": 1.3, "r²SCAN": -2.195, "LDA": -4.686, "PBE0": -2.302, "ωB97M-V": -2.701, "Hartree–Fock": 2.248, "MP2": -3.768, "CCSD(T)": -2.2, "ZBL": 19.86, "Kr–C": 20.07, "Molière": 27.31}, {"distance_Å": 1.4, "r²SCAN": -4.663, "LDA": -7.145, "PBE0": -4.698, "ωB97M-V": -5.083, "Hartree–Fock": 0.006, "MP2": -6.523, "CCSD(T)": -4.731, "ZBL": 14.3, "Kr–C": 14.27, "Molière": 19.19}], "closest_approach": {"about": "The turning point of a head-on collision with that energy in the centre-of-mass frame, by interpolating each method's energies.", "values": [{"energy_eV": 1, "distance_Å": {"r²SCAN": 1.226, "LDA": 1.184, "PBE0": 1.223, "ωB97M-V": 1.215, "Hartree–Fock": 1.331, "MP2": 1.202, "CCSD(T)": 1.226, "ZBL": 2.373, "Kr–C": 2.239, "Molière": 2.284}, "formulas'_errors_in_%_of_r²SCAN's_distance": {"ZBL": 93.6, "Kr–C": 82.7, "Molière": 86.4}, "of_the_methods_but_Hartree–Fock": {"spread_in_%_of_r²SCAN's_distance": 3.5, "against_ZBL": "all stop the atoms closer together"}}, {"energy_eV": 3, "distance_Å": {"r²SCAN": 1.191, "LDA": 1.156, "PBE0": 1.189, "ωB97M-V": 1.183, "Hartree–Fock": 1.281, "MP2": 1.172, "CCSD(T)": 1.192, "ZBL": 1.934, "Kr–C": 1.882, "Molière": 1.947}, "formulas'_errors_in_%_of_r²SCAN's_distance": {"ZBL": 62.3, "Kr–C": 58.0, "Molière": 63.4}, "of_the_methods_but_Hartree–Fock": {"spread_in_%_of_r²SCAN's_distance": 3.0, "against_ZBL": "all stop the atoms closer together"}}, {"energy_eV": 10, "distance_Å": {"r²SCAN": 1.107, "LDA": 1.084, "PBE0": 1.105, "ωB97M-V": 1.102, "Hartree–Fock": 1.153, "MP2": 1.096, "CCSD(T)": 1.108, "ZBL": 1.514, "Kr–C": 1.507, "Molière": 1.588}, "formulas'_errors_in_%_of_r²SCAN's_distance": {"ZBL": 36.7, "Kr–C": 36.1, "Molière": 43.5}, "of_the_methods_but_Hartree–Fock": {"spread_in_%_of_r²SCAN's_distance": 2.2, "against_ZBL": "all stop the atoms closer together"}}, {"energy_eV": 30, "distance_Å": {"r²SCAN": 0.977, "LDA": 0.965, "PBE0": 0.976, "ωB97M-V": 0.974, "Hartree–Fock": 0.996, "MP2": 0.972, "CCSD(T)": 0.977, "ZBL": 1.18, "Kr–C": 1.186, "Molière": 1.274}, "formulas'_errors_in_%_of_r²SCAN's_distance": {"ZBL": 20.8, "Kr–C": 21.4, "Molière": 30.4}, "of_the_methods_but_Hartree–Fock": {"spread_in_%_of_r²SCAN's_distance": 1.3, "against_ZBL": "all stop the atoms closer together"}}, {"energy_eV": 100, "distance_Å": {"r²SCAN": 0.794, "LDA": 0.789, "PBE0": 0.794, "ωB97M-V": 0.794, "Hartree–Fock": 0.801, "MP2": 0.793, "CCSD(T)": 0.795, "ZBL": 0.863, "Kr–C": 0.871, "Molière": 0.948}, "formulas'_errors_in_%_of_r²SCAN's_distance": {"ZBL": 8.7, "Kr–C": 9.6, "Molière": 19.3}, "of_the_methods_but_Hartree–Fock": {"spread_in_%_of_r²SCAN's_distance": 0.7, "against_ZBL": "all stop the atoms closer together"}}, {"energy_eV": 300, "distance_Å": {"r²SCAN": 0.606, "LDA": 0.604, "PBE0": 0.606, "ωB97M-V": 0.606, "Hartree–Fock": 0.609, "MP2": 0.606, "CCSD(T)": 0.606, "ZBL": 0.62, "Kr–C": 0.627, "Molière": 0.677}, "formulas'_errors_in_%_of_r²SCAN's_distance": {"ZBL": 2.3, "Kr–C": 3.4, "Molière": 11.6}, "of_the_methods_but_Hartree–Fock": {"spread_in_%_of_r²SCAN's_distance": 0.4, "against_ZBL": "all stop the atoms closer together"}}, {"energy_eV": 1000, "distance_Å": {"r²SCAN": 0.4029, "LDA": 0.4021, "PBE0": 0.4029, "ωB97M-V": 0.4029, "Hartree–Fock": 0.4036, "MP2": 0.4027, "CCSD(T)": 0.4029, "ZBL": 0.4067, "Kr–C": 0.4107, "Molière": 0.4251}, "formulas'_errors_in_%_of_r²SCAN's_distance": {"ZBL": 0.9, "Kr–C": 1.9, "Molière": 5.5}, "of_the_methods_but_Hartree–Fock": {"spread_in_%_of_r²SCAN's_distance": 0.2, "against_ZBL": "all stop the atoms closer together"}}, {"energy_eV": 3000, "distance_Å": {"r²SCAN": 0.2598, "LDA": 0.2595, "PBE0": 0.2598, "ωB97M-V": 0.2599, "Hartree–Fock": 0.2602, "MP2": 0.2599, "CCSD(T)": 0.2599, "ZBL": 0.2582, "Kr–C": 0.2585, "Molière": 0.2567}, "formulas'_errors_in_%_of_r²SCAN's_distance": {"ZBL": -0.6, "Kr–C": -0.5, "Molière": -1.2}, "of_the_methods_but_Hartree–Fock": {"spread_in_%_of_r²SCAN's_distance": 0.2, "against_ZBL": "all stop the atoms farther apart"}}]}, "momentum_transfer_cross_section": {"about": "The classical scattering integral of 1 − cos θ over the impact area, at that energy in the centre-of-mass frame, by our own quadrature. A calculated curve counts only where it's positive, so the pair's attraction is left out. The nuclear stopping is the energy that the moving atom loses to one at rest, integrated over the impact area, and so is that area times half its loss in a head-on collision. It's for the elements' mean masses, and leaves out electronic stopping.", "values": [{"energy_eV": 100, "area_Å²": {"r²SCAN": 2.3, "LDA": 2.26, "PBE0": 2.29, "ωB97M-V": 2.29, "Hartree–Fock": 2.34, "MP2": 2.29, "CCSD(T)": 2.3, "ZBL": 2.86, "Kr–C": 2.91, "Molière": 3.43}, "formulas'_errors_in_%_of_r²SCAN's_area": {"ZBL": 24.5, "Kr–C": 26.6, "Molière": 49.2}, "nuclear_stopping": {"C on Ru": {"energy_in_the_laboratory_eV": 112, "eV_Å²": {"r²SCAN": 48.8, "ZBL": 60.8}}, "Ru on C": {"energy_in_the_laboratory_eV": 941, "eV_Å²": {"r²SCAN": 411.0, "ZBL": 511.0}}}}, {"energy_eV": 300, "area_Å²": {"r²SCAN": 1.43, "LDA": 1.42, "PBE0": 1.43, "ωB97M-V": 1.43, "Hartree–Fock": 1.44, "MP2": 1.43, "CCSD(T)": 1.43, "ZBL": 1.54, "Kr–C": 1.57, "Molière": 1.85}, "formulas'_errors_in_%_of_r²SCAN's_area": {"ZBL": 7.6, "Kr–C": 9.8, "Molière": 29.8}, "nuclear_stopping": {"C on Ru": {"energy_in_the_laboratory_eV": 336, "eV_Å²": {"r²SCAN": 91.0, "ZBL": 97.9}}, "Ru on C": {"energy_in_the_laboratory_eV": 2824, "eV_Å²": {"r²SCAN": 766.0, "ZBL": 824.0}}}}, {"energy_eV": 1000, "area_Å²": {"r²SCAN": 0.686, "LDA": 0.682, "PBE0": 0.686, "ωB97M-V": 0.686, "Hartree–Fock": 0.688, "MP2": 0.685, "CCSD(T)": 0.686, "ZBL": 0.697, "Kr–C": 0.713, "Molière": 0.798}, "formulas'_errors_in_%_of_r²SCAN's_area": {"ZBL": 1.6, "Kr–C": 3.9, "Molière": 16.4}, "nuclear_stopping": {"C on Ru": {"energy_in_the_laboratory_eV": 1119, "eV_Å²": {"r²SCAN": 146.0, "ZBL": 148.0}}, "Ru on C": {"energy_in_the_laboratory_eV": 9415, "eV_Å²": {"r²SCAN": 1230.0, "ZBL": 1250.0}}}}, {"energy_eV": 3000, "area_Å²": {"r²SCAN": 0.302, "LDA": 0.302, "PBE0": 0.302, "ωB97M-V": 0.302, "Hartree–Fock": 0.303, "MP2": 0.302, "CCSD(T)": 0.302, "ZBL": 0.301, "Kr–C": 0.305, "Molière": 0.314}, "formulas'_errors_in_%_of_r²SCAN's_area": {"ZBL": -0.4, "Kr–C": 0.8, "Molière": 3.8}, "nuclear_stopping": {"C on Ru": {"energy_in_the_laboratory_eV": 3357, "eV_Å²": {"r²SCAN": 193.0, "ZBL": 192.0}}, "Ru on C": {"energy_in_the_laboratory_eV": 28244, "eV_Å²": {"r²SCAN": 1620.0, "ZBL": 1610.0}}}}]}, "electronic_states": {"about": "In r²SCAN. The screening is the energy as a share of the bare nuclei's repulsion. The spin is the excess of electrons with one spin over those with the other, or 2S. Where S² is well over S(S + 1), the determinant mixes several spin states, and its spin needn't be the true ground state's. Other methods' spins are given where their lowest configuration's differs. A dipole is positive if the second atom's end is. The next configuration's energy is over the lowest's, and is given only where one that was run lies within 1 eV. It has to differ in its numbers of σ, π, δ or φ electrons, or of doubly filled orbitals.", "values": [{"distance_Å": 0.15, "screening": 0.344, "electrons": "21 σ, 21 π, 8 δ", "spin": 2, "S²": 2.0, "highest_filled_level_eV": -3.78, "dipole_D": 0.01, "spin_in_other_methods": {"LDA": 0, "ωB97M-V": 0, "MP2": 0, "CCSD(T)": 0}, "next_configuration_eV": 0.24, "starts_tried": 11}, {"distance_Å": 0.2, "screening": 0.27, "electrons": "22 σ, 20 π, 8 δ", "spin": 0, "S²": 0.0, "highest_filled_level_eV": -3.72, "dipole_D": -2.0, "spin_in_other_methods": {"Hartree–Fock": 2}, "next_configuration_eV": 0.42, "starts_tried": 8}, {"distance_Å": 0.25, "screening": 0.215, "electrons": "22 σ, 20 π, 8 δ", "spin": 0, "S²": 0.0, "highest_filled_level_eV": -5.15, "dipole_D": 1.6, "starts_tried": 6}, {"distance_Å": 0.3, "screening": 0.169, "electrons": "22 σ, 20 π, 8 δ", "spin": 0, "S²": 0.0, "highest_filled_level_eV": -4.97, "dipole_D": 1.21, "starts_tried": 7}, {"distance_Å": 0.35, "screening": 0.134, "electrons": "22 σ, 20 π, 8 δ", "spin": 0, "S²": 0.0, "highest_filled_level_eV": -4.63, "dipole_D": 0.24, "starts_tried": 8}, {"distance_Å": 0.4, "screening": 0.107, "electrons": "22 σ, 20 π, 8 δ", "spin": 0, "S²": 0.0, "highest_filled_level_eV": -4.38, "dipole_D": -0.9, "starts_tried": 8}, {"distance_Å": 0.45, "screening": 0.0872, "electrons": "22 σ, 20 π, 8 δ", "spin": 0, "S²": 0.0, "highest_filled_level_eV": -4.2, "dipole_D": -1.84, "starts_tried": 8}, {"distance_Å": 0.5, "screening": 0.0718, "electrons": "22 σ, 20 π, 8 δ", "spin": 0, "S²": 0.0, "highest_filled_level_eV": -4.08, "dipole_D": -2.52, "starts_tried": 8}, {"distance_Å": 0.6, "screening": 0.049, "electrons": "22 σ, 20 π, 8 δ", "spin": 0, "S²": 0.0, "highest_filled_level_eV": -3.93, "dipole_D": -3.01, "starts_tried": 8}, {"distance_Å": 0.7, "screening": 0.0324, "electrons": "22 σ, 20 π, 8 δ", "spin": 2, "S²": 2.0, "highest_filled_level_eV": -3.47, "dipole_D": -2.89, "starts_tried": 9}, {"distance_Å": 0.8, "screening": 0.0203, "electrons": "22 σ, 20 π, 8 δ", "spin": 0, "S²": 0.0, "highest_filled_level_eV": -3.58, "dipole_D": 1.32, "starts_tried": 14}, {"distance_Å": 0.9, "screening": 0.0121, "electrons": "22 σ, 20 π, 8 δ", "spin": 0, "S²": 0.0, "highest_filled_level_eV": -3.57, "dipole_D": 1.93, "starts_tried": 14}, {"distance_Å": 1.0, "screening": 0.00665, "electrons": "22 σ, 20 π, 8 δ", "spin": 0, "S²": 0.0, "highest_filled_level_eV": -3.41, "dipole_D": 2.37, "starts_tried": 13}, {"distance_Å": 1.1, "screening": 0.00311, "electrons": "22 σ, 20 π, 8 δ", "spin": 0, "S²": 0.0, "highest_filled_level_eV": -3.39, "dipole_D": 2.76, "spin_in_other_methods": {"Hartree–Fock": 2}, "next_configuration_eV": 0.77, "starts_tried": 13}, {"distance_Å": 1.2, "screening": 0.000778, "electrons": "22 σ, 20 π, 8 δ", "spin": 0, "S²": 0.0, "highest_filled_level_eV": -3.43, "dipole_D": 3.12, "spin_in_other_methods": {"Hartree–Fock": 2}, "next_configuration_eV": 0.49, "starts_tried": 30}, {"distance_Å": 1.3, "screening": -0.000751, "electrons": "22 σ, 20 π, 8 δ", "spin": 0, "S²": 0.0, "highest_filled_level_eV": -3.5, "dipole_D": 3.44, "spin_in_other_methods": {"Hartree–Fock": 2}, "next_configuration_eV": 0.25, "starts_tried": 33}, {"distance_Å": 1.4, "screening": -0.00172, "electrons": "22 σ, 20 π, 8 δ", "spin": 0, "S²": 0.0, "highest_filled_level_eV": -3.6, "dipole_D": 3.7, "spin_in_other_methods": {"Hartree–Fock": 2}, "next_configuration_eV": 0.04, "starts_tried": 37}]}, "convergence_with_the_basis": [{"distance_Å": 0.25, "r²SCAN_eV": {"double_zeta": 3274.7, "triple_zeta": 3266.0, "quadruple_zeta": 3265.1}, "triple_over_quadruple_in_%": 0.0}, {"distance_Å": 0.6, "r²SCAN_eV": {"double_zeta": 314.3, "triple_zeta": 310.5, "quadruple_zeta": 309.9}, "triple_over_quadruple_in_%": 0.2}, {"distance_Å": 1.0, "r²SCAN_eV": {"double_zeta": 26.52, "triple_zeta": 25.28, "quadruple_zeta": 25.11}, "triple_over_quadruple_in_%": 0.7}, {"distance_Å": 1.2, "r²SCAN_eV": {"double_zeta": 3.09, "triple_zeta": 2.466, "quadruple_zeta": 2.402}, "triple_over_quadruple_in_%": 2.6}], "against_VASP": {"about": "How close VASP's PAW files can come. These are other runs than those above: r²SCAN without spin and with Fermi smearing of 0.3 eV, for the pair and its atoms, so that both codes treat spin and occupations alike. The values are free energies. VASP had its PBE-made files, a cubic box of 11 Å and the stated cutoff. Its error is against PySCF with all electrons, and includes those of its frozen cores, its overlapping spheres, its cutoff and its box, and that of PySCF's basis. The box's reached 3.5% in tests with Cs, at 3 eV. VASP's error is given as a percentage only where the all-electron repulsion is over 3 eV. A null is a run that didn't converge or finish, as VASP's may not where its spheres overlap far.", "values": [{"distance_Å": 0.7, "all_electrons_eV": 173.9, "VASP_eV": {"C and Ru at 400 eV": 119.9, "C and Ru_pv at 400 eV": 175.9, "C_h_GW and Ru_sv_GW at 900 eV": 156.8}, "error_in_%": {"C and Ru at 400 eV": -31.0, "C and Ru_pv at 400 eV": 1.2, "C_h_GW and Ru_sv_GW at 900 eV": -9.8}}, {"distance_Å": 0.8, "all_electrons_eV": 94.0, "VASP_eV": {"C and Ru at 400 eV": 73.1, "C and Ru_pv at 400 eV": 101.7, "C_h_GW and Ru_sv_GW at 900 eV": 87.06}, "error_in_%": {"C and Ru at 400 eV": -22.2, "C and Ru_pv at 400 eV": 8.2, "C_h_GW and Ru_sv_GW at 900 eV": -7.4}}, {"distance_Å": 0.9, "all_electrons_eV": 48.38, "VASP_eV": {"C and Ru at 400 eV": 42.55, "C and Ru_pv at 400 eV": 55.8, "C_h_GW and Ru_sv_GW at 900 eV": 46.45}, "error_in_%": {"C and Ru at 400 eV": -12.1, "C and Ru_pv at 400 eV": 15.3, "C_h_GW and Ru_sv_GW at 900 eV": -4.0}}, {"distance_Å": 1.0, "all_electrons_eV": 22.7, "VASP_eV": {"C and Ru at 400 eV": 22.67, "C and Ru_pv at 400 eV": 28.07, "C_h_GW and Ru_sv_GW at 900 eV": 22.43}, "error_in_%": {"C and Ru at 400 eV": -0.2, "C and Ru_pv at 400 eV": 23.6, "C_h_GW and Ru_sv_GW at 900 eV": -1.2}}, {"distance_Å": 1.1, "all_electrons_eV": 8.127, "VASP_eV": {"C and Ru at 400 eV": 9.814, "C and Ru_pv at 400 eV": 11.62, "C_h_GW and Ru_sv_GW at 900 eV": 8.182}, "error_in_%": {"C and Ru at 400 eV": 20.8, "C and Ru_pv at 400 eV": 42.9, "C_h_GW and Ru_sv_GW at 900 eV": 0.7}}, {"distance_Å": 1.2, "all_electrons_eV": -0.207, "VASP_eV": {"C and Ru at 400 eV": 1.53, "C and Ru_pv at 400 eV": 1.886, "C_h_GW and Ru_sv_GW at 900 eV": -0.154}}, {"distance_Å": 1.3, "all_electrons_eV": -4.916, "VASP_eV": {"C and Ru at 400 eV": -3.688, "C and Ru_pv at 400 eV": -3.786, "C_h_GW and Ru_sv_GW at 900 eV": -4.893}}, {"distance_Å": 1.4, "all_electrons_eV": -7.43, "VASP_eV": {"C and Ru at 400 eV": -6.725, "C and Ru_pv at 400 eV": -6.888, "C_h_GW and Ru_sv_GW at 900 eV": -7.422}}, {"distance_Å": 1.5, "all_electrons_eV": -8.575, "VASP_eV": {"C and Ru at 400 eV": -8.216, "C and Ru_pv at 400 eV": -8.34, "C_h_GW and Ru_sv_GW at 900 eV": -8.57}}, {"distance_Å": 1.6, "all_electrons_eV": -8.861, "VASP_eV": {"C and Ru at 400 eV": -8.686, "C and Ru_pv at 400 eV": -8.765, "C_h_GW and Ru_sv_GW at 900 eV": -8.856}}, {"distance_Å": 1.8, "all_electrons_eV": -8.078, "VASP_eV": {"C and Ru at 400 eV": -8.039, "C and Ru_pv at 400 eV": -8.063, "C_h_GW and Ru_sv_GW at 900 eV": -8.072}}, {"distance_Å": 2.0, "all_electrons_eV": -6.613, "VASP_eV": {"C and Ru at 400 eV": -6.615, "C and Ru_pv at 400 eV": -6.614, "C_h_GW and Ru_sv_GW at 900 eV": -6.607}}]}, "notes_on_the_results": {"doubts": ["At 1.3, 1.4 Å MP2 is over 1.5 eV and over 10% from CCSD(T), so its second order isn't enough there."]}, "run_times": ["a free atom's levels in PySCF, in r²SCAN and then Hartree–Fock, to choose its frozen core, 2 runs (1 atoms): 2 to 31 s each on 16 vCPUs (AMD EPYC).", "all-electron runs of a free atom in PySCF: a search of its configurations in r²SCAN, and then LDA, PBE0, ωB97M-V, Hartree–Fock, MP2 and CCSD(T), 2 runs (1 atoms): 6 to 191 s each on 16 vCPUs (AMD EPYC).", "all-electron runs of the pair at each distance in PySCF: a search of its configurations in r²SCAN, and then LDA, PBE0, ωB97M-V, Hartree–Fock, MP2 and CCSD(T) (2 atoms): 1,942 s on 32 vCPUs (AMD EPYC).", "a search of the pair's configurations, in all-electron Hartree–Fock in PySCF (2 atoms): 379 s on 16 vCPUs (AMD EPYC).", "all-electron runs of a free atom in PySCF, from each high-spin filling of its s and d orbitals: r²SCAN, LDA, PBE0, ωB97M-V, Hartree–Fock, MP2 and CCSD(T) (1 atoms): 542 s on 16 vCPUs (AMD EPYC).", "all-electron r²SCAN single points without spin in PySCF, of the pair and its atoms (2 atoms): 70 s on 16 vCPUs (AMD EPYC)."]}